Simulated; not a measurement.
{"formula": "Zr6PdP2", "space_group": "P-62m", "property": "orbital make-up of the electronic states", "method": {"name": "r²SCAN, with Löwdin's projections of the states", "program": "our DFT code", "known_error": "In our tests on 61 crystals, our DFT code and VASP agreed within 0.05 eV on a centre and 1 point on a share nine times in ten, but another choice of orbitals often changes a share by 10 to 60% of itself, and typically moves a centre by 0.1 eV, or by 0.3 for an early metal's d and 0.7 for a metal's p."}, "notes": ["Our DFT code projects the states on free atoms' orbitals, made orthogonal by Löwdin's method, and our own script averages over energy, so counts and shares are approximate.", "A shell's centre is the mean energy of the middle 80% of its filled states, over all its element's atoms, and its marks are the means around their 10% and 90% points. Its count includes its share of the bonds, so a formally empty shell has one too.", "Energies are from the Fermi level, and states are counted down to −12 eV, or −17 for Zr 4d and P 3p. A shell may have gaps between its marks, so its centre is a mean and needn't be a level. Weight in a distant band can pull a mark far out, and the centre too.", "Densities of states are of both spins, and are converged to about 5%, except beside narrow peaks and in dips. Those at the Fermi level are averaged over about 0.1 eV, so beside a steep edge they take in its tail.", "The rest of the states lies in shells that aren't named, such as most elements' outer s, or in no orbital, as between the atoms. Most metals' empty p shells aren't projected on, so their neighbours' counts and shares take in part of that weight."], "structure": {"cell": {"a": 7.417, "c": 3.654}, "sites": [["Zr", "3f", 0.4172, 0, 0], ["Zr", "3g", 0.7377, 0, 0.5], ["Pd", "1a", 0, 0, 0], ["P", "2d", "1/3", "2/3", 0.5]], "relaxed_in": "r²SCAN", "starting_structure": "a calculated one from the Alexandria database"}, "values": {"filled_shells": {"Zr 4d": {"electrons_per_atom": 3.1, "centre_eV": -1.81, "lower_mark_eV": -5.0, "upper_mark_eV": -0.3}, "Pd 4d": {"electrons_per_atom": 9.0, "centre_eV": -4.42, "lower_mark_eV": -4.9, "upper_mark_eV": -3.5}, "P 3p": {"electrons_per_atom": 3.8, "centre_eV": -3.86, "lower_mark_eV": -5.1, "upper_mark_eV": -2.0}}, "states_at_the_fermi_level_per_eV_per_atom": 0.73, "mean_states_per_eV_per_atom_in_ranges_from_the_fermi_level": {"−1.5 to 0 eV": 0.97, "−0.3 to 0 eV": 1.03, "0 to 0.3 eV": 0.63, "0 to 1.5 eV": 0.62}, "shares_at_the_fermi_level_percent": {"Zr 4d": 81, "P 3p": 3, "Pd 4d": 3, "the rest": 13}, "states_at_the_fermi_level_per_eV_per_atom_of_its_element": {"Zr 4d": 0.88, "Pd 4d": 0.19, "P 3p": 0.1}}, "ground_state": {"method": "r²SCAN", "program": "our DFT code", "energy_above_hull_meV_per_atom": 87, "magnetic_order": "none"}, "notes_on_the_results": {"notes": ["Within 1.5 eV of the Fermi level the density of states, per eV and atom and averaged over about 0.1 eV, is highest (1.47) at −0.95 eV. It stays above half of that from −1.18 to −0.03 eV. Within 1.5 eV of the Fermi level it is lowest (0.41) at +0.55 eV."]}, "run_times": {"this_property": ["Our DFT code, r²SCAN single point with density of states (9 atoms, 360 k-points, 1,800-point k-mesh for the density of states): 32 s on 16 vCPUs (Intel Xeon)."]}}